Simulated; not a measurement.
{"formula": "BiAlF6", "space_group": "R-3", "property": "refractive index and optical absorption", "method": {"name": "r²SCAN with spin–orbit coupling, by independent particles, with the shift that would give HSE06's gap without the coupling, and without excitons, local fields or phonons", "program": "dft", "known_error": "In our tests it missed 15 measured gaps of compounds of Tl, Pb or Bi by 0.4 eV on average, mostly too low, and eight refractive indices were 4% too high."}, "notes": ["Each transition is smeared by 0.1 eV, which limits how well an onset is placed.", "The remaining notes are on the crystal's structure and ground state.", "Without spin–orbit coupling, the gap in r²SCAN of a compound of Pb, Bi or Po can be far wider than the real one, as it is in PbTe and Bi₂Te₃.", "With spin–orbit coupling a gap in r²SCAN is usually too narrow, so it needn't be nearer the real one than the gap without."], "values": {"refractive_index_at_long_wavelengths": 1.59, "electronic_permittivity": 2.54, "refractive_index_at_589_nm": 1.61, "birefringence_at_long_wavelengths": 0.0, "birefringence_at_589_nm": 0.0, "abbe_number": 40, "onset_of_direct_absorption_at_1_per_μm_eV": 6.07, "onset_above_band_gap_eV": 0.03, "onset_of_direct_absorption_at_10_per_μm_eV": 6.08, "direct_absorption_at_589_nm_per_μm": 0, "efficiency_of_an_ideal_solar_cell_0.5_μm_thick_by_direct_absorption_percent": 0.0}, "structure": {"cell": {"a": 5.199, "c": 14.19}, "sites": [["Bi", "3a", 0, 0, 0], ["Al", "3b", 0, 0, 0.5], ["F", "18f", 0.0044, 0.2856, 0.5739]], "relaxed_in": "r²SCAN", "starting_structure": "a calculated one from the Alexandria database"}, "ground_state": {"method": "r²SCAN", "program": "dft", "energy_above_hull_meV_per_atom": 52, "magnetic_order": "none"}, "notes_on_the_results": {"notes": ["Every transition is moved up by 0.97 eV, which without the coupling would make the least direct gap 7.07 eV, as in HSE06. The coupling narrows r²SCAN's least direct gap by 1.01 eV, to 5.10 eV, which the shift makes 6.07 eV. It narrows r²SCAN's band gap by 1.03 eV, and the same change turns the 7.07 eV in HSE06 into 6.04 eV.", "All polarisations reach 1 per μm together, at 6.07 eV.", "Up to 13 eV, the mean ε₂, smoothed, has 6 peaks, of which the lowest in energy and the most prominent are 5.8 at 6.3 eV, 4.6 at 8.4 eV, 3.8 at 8.9 eV and 2.4 at 10.0 eV.", "Without the coupling, by the same functional and shift, absorption would reach 1 per μm at 7.07 eV, which is at its band gap of 7.07 eV; the spread between polarisations would be 0.19 eV; the index at 589 nm would be 1.59; the Abbe number would be 50.8; a film's efficiency would be 0.0%."]}, "run_times": {"this_property": ["r²SCAN single point (8 atoms, 98 k-points): 7 s on 4 vCPUs (AMD EPYC).", "HSE06 single point (8 atoms, 4×4×4 k-mesh): 9 s on 16 vCPUs (AMD EPYC).", "r²SCAN+SOC single point with band energies (8 atoms, 98 k-points, with a search for the band edges over many further k-points): 5 s on 16 vCPUs (AMD EPYC).", "r²SCAN+SOC single point with independent-particle optics (8 atoms, 196 k-points, 12,544-point k-mesh for the optics, 54 empty bands): 13 min on 32 vCPUs (AMD EPYC).", "r²SCAN single point with independent-particle optics (8 atoms, 196 k-points, 12,544-point k-mesh for the optics, 27 empty bands): 1.7 min on 16 vCPUs (AMD EPYC).", "r²SCAN single point with independent-particle optics (8 atoms, 162 k-points, 27 empty bands): 9.3 min on 4 vCPUs (AMD EPYC).", "Together these used 7.8 vCPU-hours."]}}